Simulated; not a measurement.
{"formula": "Cs3US4", "space_group": "P2/c", "property": "refractive index and optical absorption", "method": {"name": "r²SCAN+rVV10 by independent particles, moved to HSE06's gap, without excitons, local fields, phonons or spin–orbit coupling", "program": "dft", "known_error": "We have no test on magnets, and in our tests on 54 other crystals with direct gaps over 1.2 eV, it missed the refractive index measured below the gap by 3% on average."}, "notes": ["In a magnet one shift for all transitions is crude, and those within an ion's own shell, which colour many such crystals, are missing. With uranium, spin–orbit coupling could lower the edge by anything from almost nothing to about 1.2 eV, and no value from this spectrum is corrected for that. If p, d or f levels of uranium form a band edge, spin–orbit coupling mixes them, which can brighten a weak or forbidden transition, though not one that parity forbids, and can shrink the spread between polarisations. r²SCAN+rVV10 misplaces the f levels of uranium, so the transitions from or to them are unreliable.", "Spin–orbit coupling, which is left out, splits a partly filled f shell, and may change the gap and this spectrum markedly.", "The onsets share the error of HSE06's gap. We have no test on such magnets, and in our tests on four magnetic dioxides of actinides HSE06 missed the measured gap by 0.3 eV on average.", "Coordinates of k are in the reciprocal axes of the conventional cell.", "The remaining notes are on the crystal's structure and ground state.", "A partly filled 5f shell has several states in r²SCAN, and a calculation can end in one that is up to 0.1 eV per atom above the lowest, with another gap and another ranking of the magnetic orders.", "The ground state's moments on uranium are the spins alone, without the orbital moments that spin–orbit coupling brings. The real moments on uranium, and their order, may be quite different, or they may vanish.", "r²SCAN puts the filled 5f levels of uranium too high and the empty ones too low, so the real gap may be much wider than r²SCAN's.", "With spin–orbit coupling a gap in r²SCAN+rVV10 is usually too narrow, so it needn't be nearer the real one than the gap without.", "r²SCAN+rVV10 can choose the wrong magnetic order, or give one to a crystal that really has none."], "caution": "Some of these results are doubtful; see the notes after them.", "structure": {"cell": {"a": 8.395, "b": 9.422, "c": 7.362, "beta": 108.26}, "sites": [["Cs", "2e", 0, 0.1, 0.25], ["Cs", "2e", 0, 0.6131, 0.25], ["Cs", "2f", 0.5, 0.3951, 0.25], ["U", "2f", 0.5, 0.8915, 0.25], ["S", "4g", 0.2935, 0.2965, 0.563], ["S", "4g", 0.3292, 0.0945, 0.0067]], "relaxed_in": "r²SCAN+rVV10", "starting_structure": "a guess, made by putting other elements into another crystal's structure, and relaxing or resizing it with learned potentials"}, "values": {"refractive_index_at_long_wavelengths": 2.08, "electronic_permittivity": 4.34, "refractive_index_at_589_nm": 2.21, "refractive_index_at_589_nm_by_polarisation": {"along a": 2.15, "along b": 2.2, "perpendicular to the ab plane": 2.26}, "birefringence_at_long_wavelengths": 0.075, "birefringence_at_589_nm": 0.114, "abbe_number": null, "onset_of_direct_absorption_at_1_per_μm_eV": 2.92, "onset_above_band_gap_eV": 0.47, "onset_of_direct_absorption_at_10_per_μm_eV": 3.23, "direct_absorption_at_589_nm_per_μm": 0, "efficiency_of_an_ideal_solar_cell_0.5_μm_thick_by_direct_absorption_percent": 6.1}, "ground_state": {"method": "r²SCAN+rVV10", "program": "dft", "energy_above_hull_meV_per_atom": 0, "magnetic_order": "antiferromagnetic"}, "notes_on_the_results": {"notes": ["Every transition is moved up by 1.23 eV, which makes the least direct gap 2.47 eV, as in HSE06. That is also its band gap, to within 0.02 eV.", "The transition across r²SCAN+rVV10's least direct gap, at the zone-boundary point k = (0.5, 0.5, 0), is forbidden or nearly so: its Kane energy 2|p|²/m is under 0.01 eV. The first transition at that point whose mean Kane energy is 1 eV or more lies 3.04 eV higher.", "Direct absorption that is under 1 per μm, but can still matter in a thick piece, begins at the least direct gap of 2.47 eV.", "Some polarisation reaches 1 per μm at 2.63 eV, but from 2.74 to 2.91 eV none does, and only at 2.97 eV do they all. The first polarisation lies perpendicular to the ab plane and the last at 19° from a, 71° apart. In between, the strongest absorption falls back to 0.00 per μm, at 2.84 eV.", "Up to 9 eV, the mean ε₂, smoothed by 0.1 eV, has peaks of 3.2 at 3.8 eV, 4.2 at 5.6 eV and 3.9 at 6.6 eV.", "The mean index rises by 0.1285 from 656 to 486 nm, for an Abbe number of 9.4, which doesn't count, since the crystal absorbs at or near those wavelengths.", "Sunlight (AM1.5G) offers 6.8 mA/cm² above the band gap of 2.45 eV, of which a film 500 nm thick on a mirror, with no reflection at its front, absorbs 3.1. With only the radiative loss of a perfect absorber with that gap, a film's efficiency would be 6.1%.", "A weaker band lies below the main absorption, and the onset at 1 per μm may be either's.", "The remaining notes are on the crystal's structure and ground state.", "Learned potentials relaxed some other structures of this formula and put them higher, and DFT didn't calculate them, so one may still be lower."]}, "run_times": {"this_property": ["HSE06 single point with band energies, 2 runs (16 atoms, 20 k-points, bands at 9 k-points, spin-polarised): 9.7 to 15 min each on 32 vCPUs (Intel Xeon).", "PBEsol+U single point, 2 runs (16 atoms, 6 k-points, spin-polarised): 36 to 50 s each on 4 vCPUs (Intel Xeon).", "PBEsol+U search for the lowest filling of the orbitals (16 atoms, 6 k-points, spin-polarised, light settings): 47 s on 4 vCPUs (Intel Xeon).", "r²SCAN+rVV10 single point with independent-particle optics, 2 runs (16 atoms, 72 k-points, spin-polarised): 2.4 min (1 k-point for the optics, 51 empty bands) and 10 min (119 empty bands, k·p interpolation between the k-points) on 16 vCPUs.", "Together these used 17 vCPU-hours."]}}